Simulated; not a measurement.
{"formula": "(NH4)2Mg3(SO4)3(OH)2·2H2O", "space_group": "Cmc2_1", "property": "point defect", "of": {"defect": "Cl on O's site", "site": ["O", "8b", 0.1189, 0.2325, 0.6549]}, "method": {"name": "r²SCAN+rVV10 supercell at one k-point, searched from several starting structures in PBEsol, corrected for its size, and set against HSE06's band edges", "program": "VASP 6.6.1, with our DFT code for the band edges and the permittivity, and pydefect 0.10.1 for the correction"}, "notes": ["Charges from +1 to −1 were calculated, in a supercell of 152 atoms whose images lie 9.7 Å apart. There, at one mean-value k-point, away from Γ, VASP relaxed 15 defect structures with PBEsol, and then, with r²SCAN+rVV10, the best at each charge that the defect held. A relaxation stops, often at its first step in the second functional, once it is predicted to gain under 4 meV more in the first or 8 meV in the second, and that gain is counted. One that runs out of steps may have up to 50 meV left. The size correction (after Kumagai and Oba) uses a static permittivity of 5.7 to 8.6 by axis. Of three sites it is on the one that is lowest at a charge of +1, by 0.14 and 1.16 eV in PBEsol. Its other charges were started only there, and on another site its levels may differ. Of the ten sites that O has, only three were calculated.", "Only the nearest neighbours are listed, so longer bonds may be left out.", "The remaining notes are on the crystal's structure and ground state.", "The gap in r²SCAN+rVV10 is typically 20 to 30% too narrow, by our tests."], "caution": "Some of these results are doubtful; see the notes after them.", "structure": {"cell": {"a": 17.955, "b": 7.447, "c": 9.773}, "sites": [["N", "8b", 0.1943, 0.0357, 0.0023], ["H", "4a", 0, 0.1958, 0.5068], ["H", "4a", 0, 0.473, 0.7565], ["H", "8b", 0.084, 0.1664, 0.7125], ["H", "8b", 0.1631, 0.2575, 0.7113], ["H", "8b", 0.1571, 0.0532, 0.5458], ["H", "8b", 0.219, 0.0207, 0.4177], ["H", "8b", 0.1677, 0.1528, 0.9777], ["H", "8b", 0.2354, 0.059, 0.0731], ["Mg", "4a", 0, 0.1984, 0.26], ["Mg", "8b", 0.085, 0.4602, 0.5432], ["S", "4a", 0, 0.1879, 0.939], ["S", "8b", 0.1725, 0.2994, 0.2694], ["O", "4a", 0, 0.0772, 0.8125], ["O", "4a", 0, 0.0707, 0.0606], ["O", "4a", 0, 0.3074, 0.4555], ["O", "4a", 0, 0.4531, 0.1753], ["O", "8b", 0.0672, 0.3026, 0.9363], ["O", "8b", 0.1136, 0.1605, 0.2592], ["O", "8b", 0.1189, 0.2325, 0.6549], ["O", "8b", 0.1605, 0.4091, 0.3931], ["O", "8b", 0.1711, 0.413, 0.1447], ["O", "8b", 0.2455, 0.209, 0.279]], "relaxed_in": "r²SCAN+rVV10", "starting_structure": "a measured one from the Crystallography Open Database"}, "values": {"stable_charges": null, "transition_levels": null, "formation_energy_with_fermi_level_at_valence_band_top_eV": null, "formation_energy_with_fermi_level_in_mid_gap_eV": null}, "ground_state": {"method": "r²SCAN+rVV10", "program": "our DFT code", "energy_above_hull_meV_per_atom": 0, "magnetic_order": "none"}, "notes_on_the_results": {"notes": ["The band edges are HSE06's, by our DFT code, 7.2 eV apart. Aligned by the mean electrostatic potential, HSE06's valence-band top lies 0.84 eV below r²SCAN+rVV10's, and its conduction-band bottom 0.48 eV above r²SCAN+rVV10's, whose gap is 5.91 eV with the supercell's settings. Unless it is said below, a deep level stays put while those edges move, so its depth changes by that edge's shift.", "The defect's levels aren't settled, since at a charge of 0 and −1 a run didn't finish or didn't settle.", "The study goes on without counting those runs of the defect, so none of the numbers below is settled. That leaves no calculated state at a charge of 0, though one there may be stable. It may lie far lower, so any formation energy below may be far too high, and any charge beyond those that were calculated is a guess. As the Fermi level rises through the gap, the defect's charge goes from +1 to −1. (+1/−1) isn't settled: at a charge of 0, a state that holds its electron may be missing. Whatever that state's energy, the charges +1 and −1 cross 3.84 eV above the valence-band top and 3.39 eV below the conduction-band bottom, so the donor level is at least that deep. The charge of −1 may not be stable at all, since the state at a charge of 0 may lie lower.", "At a charge of +1, it has 2 H at 1.75 to 2.15 Å and 1 Mg at 2.44 Å, where O had 2 H at 0.98 Å and 1 Mg at 2.11 Å, and one H atom has moved 2.4 Å off its site. At a charge of −1, it has 2 H at 1.90 to 2.27 Å and 1 Mg at 2.33 Å, where O had 3 H at 0.98 to 1.84 Å and 1 Mg at 2.11 Å (of which 2 H are now 2.57 to 2.81 Å away), and one H atom has moved 2.6 Å away from the defect's site.", "Formation energy, not settled: 2.83 eV with the Fermi level in mid-gap (−0.78 eV at the valence-band top and −0.33 eV at the conduction-band bottom), with chemical potentials, counted from the elements at 0 K, of −1.94 eV for Cl and −2.34 eV for O, in equilibrium with elemental S, solid Mg(OH)₂ from the Materials Project, solid MgSO₄·H₂O from the Materials Project, solid NH₄Cl from the Materials Project and solid MgSO₄·7H₂O from the Materials Project. By these energies the crystal can't form from H₂, N₂ and O₂ at 1000 K and 1 bar (−0.71 eV for H, −1.03 eV for N and −1.10 eV for O), so the growth that needs the least of those gases is taken, whether or not it is the best. Where the energy is below zero, the defect would form until it had moved the Fermi level.", "At a charge of 0 and −1 at least one starting structure didn't settle, or rearranged the whole cell, and is left out.", "These further numbers aren't settled. With a calculated band mass of 0.5 free-electron masses, a hydrogen-like model would bind the electron at a charge of 0 by roughly 0.15 eV."], "on_the_method": {"known_error": "Twenty donors' levels were 0.15 eV from measured ones on average, but the seven deeper than 0.1 eV were 0.4 off and the worst 1.4; formation energies were 0.5 eV off for Schottky and Frenkel pairs, nearly all in halides, and a like calculation of neutral oxygen vacancies was 0.8 eV off."}}, "run_times": {"this_property": ["Our DFT code, r²SCAN single point, 2 runs (76 atoms): 16 s (3×3×3 k-mesh) and 31 s (72 k-points) on 16 vCPUs (AMD EPYC).", "Our DFT code, r²SCAN single point with band energies, 4 runs (76 atoms): from 21 s (3×3×3 k-mesh, bands at 10 k-points) to 41 s (3×3×3 k-mesh, bands at 34 k-points) on 16 vCPUs, summing to 2.0 min.", "Our DFT code, HSE06 single point with band energies (76 atoms, 12 k-points, bands at 1 k-point): 2.6 min on 32 vCPUs (Intel Xeon).", "Our DFT code, r²SCAN DFPT Γ-point phonons, permittivity and Born charges with their ground state (76 atoms, 3×3×3 k-mesh, further k-points of its own for the field's response): 18 min on 16 vCPUs (Intel Xeon).", "pydefect, finite-size charge corrections, 18 runs: 2 to 4 s each on 4 vCPUs, summing to 48 s.", "Its runs, timed or not, include those on the perfect crystal, and any on an element, but not those behind its hull of competing phases."]}}